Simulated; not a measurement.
{"formula": "CaRuO4F", "space_group": "C2/m", "property": "Bader charges", "method": {"name": "r²SCAN, with Bader's analysis of the density", "program": "our DFT code", "known_error": "In our tests on over 100 crystals, our DFT code's and VASP's mean charges of an element differed by 0.01 e in the median, and by about 0.3 e at most, in perchlorates, where our DFT code's match a calculation with all the electrons."}, "notes": ["Sites are numbered by element in the order of the structure's list, and are given only where an element's atoms differ by 0.05 e or more.", "A Bader charge is not an oxidation state: in a salt it's usually smaller, and in an alloy it also counts how the atoms share the space.", "Our own script averages the atoms' charges, and gives any maximum of the density on a bond between two like atoms of a non-metal or metalloid to those atoms.", "The remaining notes are on the crystal's structure and ground state.", "r²SCAN can choose the wrong magnetic order, or give one to a crystal that really has none."], "caution": "The crystal's structure or ground state is in some doubt; see the notes after the results.", "structure": {"cell": {"a": 9.287, "b": 7.473, "c": 6.97, "beta": 104.52}, "sites": [["Ca", "4i", 0.1861, 0, 0.1093], ["Ru", "4i", 0.3532, 0, 0.7193], ["O", "4i", 0.2385, 0, 0.4872], ["O", "4i", 0.4596, 0, 0.2606], ["O", "8j", 0.187, 0.3191, 0.146], ["F", "4i", 0.0294, 0, 0.8221]], "relaxed_in": "r²SCAN", "starting_structure": "a calculated one from the Alexandria database"}, "values": {"mean_charges_e": {"Ca": 1.67, "Ru": 2.32, "O": -0.79, "F": -0.81}, "charges_of_unlike_sites_e": {"O1": -0.73, "O2": -0.78, "O3": -0.83}, "mean_basin_volumes_Å3": {"Ca": 11.8, "Ru": 12.1, "O": 17.2, "F": 17.7}}, "ground_state": {"method": "r²SCAN", "program": "our DFT code", "energy_above_hull_meV_per_atom": 152, "magnetic_order": "antiferromagnetic"}, "notes_on_the_results": {"notes": ["The basins leave out 6% of the cell, where the density is under 0.001 electrons per bohr³.", "The remaining notes are on the crystal's structure and ground state.", "Against the structure on which the magnetic orders were first compared, the lowest one's relaxation strains the crystal by up to 1.8% and shifts atoms by up to 0.10 Å.", "Without a U, the gap in r²SCAN of a compound with moments on an open d shell can be several times too narrow.", "The ground state leaves out spin–orbit coupling, which is strong on Ru, and can change or remove the moments, and with them the order and any gap."]}, "run_times": {"this_property": ["Our DFT code, r²SCAN single point with Bader charges (14 atoms, 192 k-points, spin-polarised): 40 s on 16 vCPUs (AMD EPYC)."]}}